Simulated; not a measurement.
{"formula": "RbCaF3", "space_group": "Pm-3m", "property": "the elastic constants, and the bulk, shear and Young's moduli", "method": {"name": "small strains, starting from the crystal as relaxed in LDA", "program": "our DFT code", "run_in": "LDA", "as_run": ["Our DFT code strained the relaxed crystal, in LDA."], "in_general": "The cell is strained slightly along each independent direction, its atoms are relaxed, and the elastic constants are read from the stresses, in the ground state's own method and magnetic order. The moduli are Hill's means for a dense polycrystal at 0 K. They say how a perfect crystal gives at first, and nothing of when it yields or breaks. Our DFT code, VASP or ABINIT gives the forces and stresses, and our own scripts fit the constants to them. Outside our DFT code they also relax the atoms, and they correct VASP's stress for its cutoff."}, "notes": ["Our DFT code strained the relaxed crystal, in LDA."], "values": {"bulk_modulus_in_GPa": 64, "shear_modulus_in_GPa": 31, "Young's_modulus_in_GPa": 81}, "structure": {"cell": {"a": 4.348}, "sites": [["Rb", "1a", 0, 0, 0], ["Ca", "1b", 0.5, 0.5, 0.5], ["F", "3c", 0, 0.5, 0.5]], "relaxed_in": "LDA", "starting_structure": "a measured one from the Crystallography Open Database"}, "notes_on_the_results": {"notes": ["Elastic constants in GPa (atoms relaxed under strains of about 1%): C₁₁ = 142, C₁₂ = 24.7, C₄₄ = 20.1.", "A polycrystal, by Hill's mean: bulk modulus 63.8 GPa, shear modulus 31.4 GPa, Young's modulus 81.0 GPa, Poisson's ratio 0.29."]}, "run_times": {"this_calculation": ["Our DFT code, LDA relaxation in a fixed cell for the elastic constants, 2 runs (5 atoms, 256 k-points, 1 step): 6 s each on 4 vCPUs (Intel Xeon)."]}}